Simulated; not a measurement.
{"formula": "Sr3Ag8Zn3", "space_group": "C2/m", "property": "electric field gradients and quadrupole couplings", "method": {"name": "r²SCAN", "program": "dft", "known_error": "In our tests on 74 crystals, 83 quadrupole couplings of various elements lay typically 10% from the measured ones, and within 25% four times in five, though small ones can be far off."}, "notes": ["The gradients are for atoms at rest. Vzz is the tensor's principal value of largest size. A coupling is the size of eQVzz/h, for the isotope's tabulated quadrupole moment Q (Stone, IAEA, INDC(NDS)-0833, 2021). A site's number counts its element's sites in the structure's order."], "caution": "Some of these results are doubtful; see the notes after them.", "values": {"sites": {"Sr1": {"Vzz_1e21_V_per_m2": -2.16, "asymmetry": 0.7, "isotope": "87Sr", "quadrupole_coupling_size_MHz": 15.9, "highest_NQR_line_MHz": 2.55}, "Sr2": {"Vzz_1e21_V_per_m2": 1.41, "asymmetry": 0.76, "isotope": "87Sr", "quadrupole_coupling_size_MHz": 10.4, "highest_NQR_line_MHz": 1.65}, "Ag1": {"Vzz_1e21_V_per_m2": 6.81, "asymmetry": 0.15}, "Ag2": {"Vzz_1e21_V_per_m2": 7.93, "asymmetry": 0.18}, "Ag3": {"Vzz_1e21_V_per_m2": -5.54, "asymmetry": 0.2}, "Ag4": {"Vzz_1e21_V_per_m2": 4.71, "asymmetry": 0.54}, "Zn1": {"Vzz_1e21_V_per_m2": 1.54, "asymmetry": 0.66, "Vzz_axis": "along b", "isotope": "67Zn", "quadrupole_coupling_size_MHz": 4.54, "highest_NQR_line_MHz": 1.27}, "Zn2": {"Vzz_1e21_V_per_m2": -2.27, "asymmetry": 0.79, "Vzz_axis": "at 22° to its shortest bond (to Ag)", "isotope": "67Zn", "quadrupole_coupling_size_MHz": 6.71, "highest_NQR_line_MHz": 1.84}}}, "structure": {"cell": {"a": 16.673, "b": 4.678, "c": 9.471, "beta": 124.38}, "sites": [["Sr", "2a", 0, 0, 0], ["Sr", "4i", 0.2976, 0, 0.2933], ["Ag", "4i", 0.124, 0, 0.8363], ["Ag", "4i", 0.1307, 0, 0.4157], ["Ag", "4i", 0.3362, 0, 0.9677], ["Ag", "4i", 0.4966, 0, 0.6851], ["Zn", "2c", 0, 0, 0.5], ["Zn", "4i", 0.3309, 0, 0.678]], "relaxed_in": "r²SCAN", "starting_structure": "a calculated one from the Alexandria database"}, "ground_state": {"method": "r²SCAN", "program": "dft", "energy_above_hull_meV_per_atom": 34, "magnetic_order": "none"}, "notes_on_the_results": {"notes": ["At Zn1, a coarser mesh of k-points changes the gradient by 7%.", "At Zn2, a coarser mesh of k-points changes the gradient by 7%.", "At Sr1, Sr2, Ag1, Ag2, Ag3 and Ag4, a coarser mesh of k-points may change the gradient by up to a quarter, or by 0.04 × 10²¹ V/m² where it is small."]}, "run_times": {"this_property": ["r²SCAN single point with electric field gradients, 2 runs (14 atoms): 22 s (288 k-points) and 51 s (675 k-points) on 16 vCPUs (AMD EPYC)."]}}